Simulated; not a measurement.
{"formula": "LiEuGe2", "space_group": "Pnma", "property": "orbital make-up of the electronic states", "method": {"name": "r²SCAN, with Löwdin's projections of the states", "program": "our DFT code", "known_error": "In our tests on 61 crystals, our DFT code and VASP agreed within 0.05 eV on a centre and 1 point on a share nine times in ten, but another choice of orbitals often changes a share by 10 to 60% of itself, and typically moves a centre by 0.1 eV, or by 0.3 for an early metal's d and 0.7 for a metal's p."}, "notes": ["Our DFT code projects the states on free atoms' orbitals, made orthogonal by Löwdin's method, and our own script averages over energy, so counts and shares are approximate.", "A shell's centre is the mean energy of the middle 80% of its filled states, over all its element's atoms, and its marks are the means around their 10% and 90% points. Its count includes its share of the bonds, so a formally empty shell has one too.", "Energies are from the Fermi level, and states are counted down to −12 eV, or −17 for Eu 5d, Ge 4s and Ge 4p. A shell may have gaps between its marks, so its centre is a mean and needn't be a level. Weight in a distant band can pull a mark far out, and the centre too.", "Densities of states are of both spins, and are converged to about 5%, except beside narrow peaks and in dips. Those at the Fermi level are averaged over about 0.1 eV, so beside a steep edge they take in its tail.", "The rest of the states lies in shells that aren't named, such as most elements' outer s, or in no orbital, as between the atoms. Most metals' empty p shells aren't projected on, so their neighbours' counts and shares take in part of that weight.", "The d shell of Eu is wide enough to take in part of the neighbours' states, so its weight in the filled states and at the Fermi level can be too high.", "These states are calculated without spin–orbit coupling, which would split Eu 4f.", "The remaining notes are on the crystal's structure and ground state.", "r²SCAN puts Eu's filled 4f levels too high, which narrows the gap of a compound of divalent Eu or closes it, and its volume can be 5% too small.", "A non-collinear magnetic order, of which none was calculated, may be lower.", "r²SCAN can choose the wrong magnetic order in a metal."], "values": {"filled_shells": {"Eu 5d": {"electrons_per_atom": 1.7, "centre_eV": -2.79, "lower_mark_eV": -8.9, "upper_mark_eV": -0.4}, "Eu 4f": {"electrons_per_atom": 6.8, "centre_eV": -0.34, "lower_mark_eV": -0.5, "upper_mark_eV": -0.2}, "Ge 4s": {"electrons_per_atom": 1.3, "centre_eV": -8.35, "lower_mark_eV": -10.7, "upper_mark_eV": -4.7}, "Ge 4p": {"electrons_per_atom": 3.0, "centre_eV": -2.39, "lower_mark_eV": -6.2, "upper_mark_eV": -0.7}}, "states_at_the_fermi_level_per_eV_per_atom": 0.58, "mean_states_per_eV_per_atom_in_ranges_from_the_fermi_level": {"−1.5 to 0 eV": 1.52, "−0.3 to 0 eV": 2.33, "0 to 0.3 eV": 0.35, "0 to 1.5 eV": 0.27}, "shares_at_the_fermi_level_percent": {"Eu 4f": 56, "Ge 4p": 24, "Eu 5d": 16, "Ge 4s": 1, "the rest": 2}, "states_at_the_fermi_level_per_eV_per_atom_of_its_element": {"Eu 5d": 0.38, "Eu 4f": 1.31, "Ge 4s": 0.015, "Ge 4p": 0.27}}, "structure": {"cell": {"a": 8.027, "b": 3.959, "c": 10.832}, "sites": [["Li", "4c", 0.0059, 0.25, 0.1103], ["Eu", "4c", 0.3659, 0.25, 0.8657], ["Ge", "4c", 0.2736, 0.25, 0.5661], ["Ge", "4c", 0.3376, 0.25, 0.1794]], "relaxed_in": "r²SCAN", "starting_structure": "a measured one from the Crystallography Open Database"}, "ground_state": {"method": "r²SCAN", "program": "our DFT code", "energy_above_hull_meV_per_atom": 0, "magnetic_order": "antiferromagnetic"}, "notes_on_the_results": {"notes": ["Within 1.5 eV of the Fermi level the density of states, per eV and atom and averaged over about 0.1 eV, is highest (5.41) at −0.35 eV. It stays above half of that from −0.47 to −0.18 eV. Within 1.5 eV of the Fermi level it is lowest (0.13) at +0.45 eV."]}, "run_times": {"this_property": ["Our DFT code, r²SCAN single point with density of states (32 atoms, 100 k-points, 432-point k-mesh for the density of states, spin-polarised): 6.0 min on 16 vCPUs (AMD EPYC)."]}}